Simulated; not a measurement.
{"material": "amorphous Ga₀.₆Ba₀.₄O₁.₃ on GaN", "family": "amorphous insulators on GaN and silicon carbide", "design": {"channel": "GaN", "host": "Ga", "guest": "Ba", "share": 0.4, "nitrogen": 0}, "what": "one periodic stack of amorphous Ga₀.₆Ba₀.₄O₁.₃ and GaN(0001), with two interfaces", "formula": "Ba20Ga150H18N120O74", "method": "Quenched from the melt with the learned potential PET-MAD, and partly relaxed in r²SCAN with the channel's inner planes held. The barriers use this stack's line-up, HSE06 edges for the channel, and dielectric-dependent PBE0 edges for the vibrating glass. The channel is two mirrored halves, whose backs are capped with hydrogen and face each other across a gap.", "check_against_measurements": {"summary": "Barriers for holes were compared with 18 photoemission values from three groups, mostly of simple oxides on GaN. A change of insulator within one group's values was 0.63 eV off, against 1.03 eV for predicting no change, but among the metal oxides alone it was hardly better than predicting no change. Barriers for electrons failed the same check (1.6 eV off, no better than no change), and oxynitrides, the interface's own dipole and the other properties are unchecked.", "properties": {"barrier for holes": {"bar": "missed, with an error in a change of 0.63 eV, where 0.5 was allowed and predicting no change gives 1.03", "least_change_taken_as_resolved": "0.65 eV"}}, "failed": {"barrier for electrons": "an error in a change of 1.63 eV, against a bar of 0.50 and 1.60 for predicting no change"}}, "known_limit": "Against 12 measured cases on GaN and SiC, ten of this method's conduction edges were within about 0.8 eV, as often high as low. MgO's was about 3 eV too low, and that of an oxide of Al and Ti 1.5 eV too high. So a change in the barrier for electrons between insulators was no better than predicting none.", "caveats": ["By our own rule, a cell is partly crystallised if its cations' strongest Bragg peak is over half a perfect crystal's. Glassy ones have 0.15 to 0.4 of it, and some lie between.", "The hybrid's gaps of these glasses can miss those of real films by about 2 eV either way. Silica's is 9.9 eV against a measured 8.9 (Afanas'ev and Stesmans, 2000), and MgO's barriers on GaN are 2.3 eV for holes and 0.1 for electrons, against a measured 1.2 and 2.8 (Supardan and colleagues, 2019)."], "against_photoemission": "This very pair wasn't compared. In the check's Ga₂O₃ on GaN, the insulator's conduction edge over the channel's valence edge is 0.38 eV below one group's measured value, and the barrier for holes is within 0.1 eV of one group's measured value. This design may miss by another amount.", "quench_ps": 13.8, "partly_crystallised": false, "strongest_bragg_peak_of_the_cations": 0.199, "barriers_ev": {"electrons": 1.343, "holes": 0.682}, "r2scan_gap_at_one_k_point_ev": 2.02, "largest_force_left_ev_angstrom": 0.041, "structure_from_learned_potential": {"lattice_angstrom": [[9.567, 5.524, 0.0], [-9.567, 5.524, 0.0], [0.0, 0.0, 49.98]], "sites_fractional": [["Ga", 0.9969, 0.5017, 0.5611], ["Ga", 0.1659, 0.8362, 0.5621], ["Ga", 0.0039, 0.0034, 0.5582], ["Ga", 0.165, 0.3364, 0.5608], ["Ga", 0.3323, 0.6677, 0.563], ["Ga", 0.334, 0.1727, 0.5622], ["Ga", 0.5004, 0.5031, 0.5628], ["Ga", 0.6679, 0.8363, 0.561], ["Ga", 0.4987, 0.0018, 0.5517], ["Ga", 0.6663, 0.3362, 0.5629], ["Ga", 0.8342, 0.67, 0.5625], ["Ga", 0.8333, 0.169, 0.5629], ["N", 0.1663, 0.6686, 0.5491], ["N", 0.3316, 0.004, 0.5485], ["N", 0.17, 0.1722, 0.5474], ["N", 0.3346, 0.5049, 0.5488], ["N", 0.4992, 0.8334, 0.5482], ["N", 0.5016, 0.3365, 0.549], ["N", 0.6663, 0.6693, 0.5492], ["N", 0.8328, 0.0035, 0.548], ["N", 0.6678, 0.1691, 0.5486], ["N", 0.8317, 0.5018, 0.5485], ["N", 0.0009, 0.833, 0.548], ["N", 0.9963, 0.3348, 0.549], ["Ga", 0.1667, 0.6666, 0.51], ["Ga", 0.3297, 0.0005, 0.5085], ["Ga", 0.1676, 0.1681, 0.509], ["Ga", 0.334, 0.5006, 0.5099], ["Ga", 0.4997, 0.83, 0.5085], ["Ga", 0.5005, 0.3342, 0.5101], ["Ga", 0.6667, 0.6662, 0.51], ["Ga", 0.833, 0.0007, 0.5093], ["Ga", 0.6703, 0.1704, 0.5087], ["Ga", 0.8333, 0.5007, 0.5098], ["Ga", 0.9994, 0.832, 0.5093], ["Ga", 0.9998, 0.3337, 0.5097], ["N", 0.0, 0.5, 0.4966], ["N", 0.1667, 0.8333, 0.4966], ["N", 0.0, 0.0, 0.4966], ["N", 0.1667, 0.3333, 0.4966], ["N", 0.3333, 0.6667, 0.4966], ["N", 0.3333, 0.1667, 0.4966], ["N", 0.5, 0.5, 0.4966], ["N", 0.6667, 0.8333, 0.4966], ["N", 0.5, 0.0, 0.4966], ["N", 0.6667, 0.3333, 0.4966], ["N", 0.8333, 0.6667, 0.4966], ["N", 0.8333, 0.1667, 0.4966], ["Ga", 0.0, 0.5, 0.4574], ["Ga", 0.1667, 0.8333, 0.4574], ["Ga", 0.0, 0.0, 0.4574], ["Ga", 0.1667, 0.3333, 0.4574], ["Ga", 0.3333, 0.6667, 0.4574], ["Ga", 0.3333, 0.1667, 0.4574], ["Ga", 0.5, 0.5, 0.4574], ["Ga", 0.6667, 0.8333, 0.4574], ["Ga", 0.5, 0.0, 0.4574], ["Ga", 0.6667, 0.3333, 0.4574], ["Ga", 0.8333, 0.6667, 0.4574], ["Ga", 0.8333, 0.1667, 0.4574], ["N", 0.1667, 0.6667, 0.4446], ["N", 0.3333, 1.0, 0.4446], ["N", 0.1667, 0.1667, 0.4446], ["N", 0.3333, 0.5, 0.4446], ["N", 0.5, 0.8333, 0.4446], ["N", 0.5, 0.3333, 0.4446], ["N", 0.6667, 0.6667, 0.4446], ["N", 0.8333, 1.0, 0.4446], ["N", 0.6667, 0.1667, 0.4446], ["N", 0.8333, 0.5, 0.4446], ["N", 0.0, 0.8333, 0.4446], ["N", 1.0, 0.3333, 0.4446], ["Ga", 0.1667, 0.6667, 0.4055], ["Ga", 0.3333, 1.0, 0.4055], ["Ga", 0.1667, 0.1667, 0.4055], ["Ga", 0.3333, 0.5, 0.4055], ["Ga", 0.5, 0.8333, 0.4055], ["Ga", 0.5, 0.3333, 0.4055], ["Ga", 0.6667, 0.6667, 0.4055], ["Ga", 0.8333, 1.0, 0.4055], ["Ga", 0.6667, 0.1667, 0.4055], ["Ga", 0.8333, 0.5, 0.4055], ["Ga", 0.0, 0.8333, 0.4055], ["Ga", 1.0, 0.3333, 0.4055], ["N", 0.0, 0.5, 0.3927], ["N", 0.1667, 0.8333, 0.3927], ["N", 0.0, 0.0, 0.3927], ["N", 0.1667, 0.3333, 0.3927], ["N", 0.3333, 0.6667, 0.3927], ["N", 0.3333, 0.1667, 0.3927], ["N", 0.5, 0.5, 0.3927], ["N", 0.6667, 0.8333, 0.3927], ["N", 0.5, 0.0, 0.3927], ["N", 0.6667, 0.3333, 0.3927], ["N", 0.8333, 0.6667, 0.3927], ["N", 0.8333, 0.1667, 0.3927], ["Ga", 0.0, 0.5, 0.3535], ["Ga", 0.1667, 0.8333, 0.3535], ["Ga", 0.0, 0.0, 0.3535], ["Ga", 0.1667, 0.3333, 0.3535], ["Ga", 0.3333, 0.6667, 0.3535], ["Ga", 0.3333, 0.1667, 0.3535], ["Ga", 0.5, 0.5, 0.3535], ["Ga", 0.6667, 0.8333, 0.3535], ["Ga", 0.5, 0.0, 0.3535], ["Ga", 0.6667, 0.3333, 0.3535], ["Ga", 0.8333, 0.6667, 0.3535], ["Ga", 0.8333, 0.1667, 0.3535], ["N", 0.1667, 0.6667, 0.3407], ["N", 0.3333, 1.0, 0.3407], ["N", 0.1667, 0.1667, 0.3407], ["N", 0.3333, 0.5, 0.3407], ["N", 0.5, 0.8333, 0.3407], ["N", 0.5, 0.3333, 0.3407], ["N", 0.6667, 0.6667, 0.3407], ["N", 0.8333, 1.0, 0.3407], ["N", 0.6667, 0.1667, 0.3407], ["N", 0.8333, 0.5, 0.3407], ["N", 0.0, 0.8333, 0.3407], ["N", 1.0, 0.3333, 0.3407], ["H", 0.3333, 1.0, 0.3203], ["H", 0.1667, 0.1667, 0.3203], ["H", 0.3333, 0.5, 0.3203], ["H", 0.5, 0.8333, 0.3203], ["H", 0.6667, 0.6667, 0.3203], ["H", 0.6667, 0.1667, 0.3203], ["H", 0.8333, 0.5, 0.3203], ["H", 0.0, 0.8333, 0.3203], ["H", 1.0, 0.3333, 0.3203], ["Ga", 0.9989, 0.5023, 0.0007], ["Ga", 0.1658, 0.8334, 0.002], ["Ga", 0.0026, 0.0056, 0.0007], ["Ga", 0.1713, 0.3339, 0.9989], ["Ga", 0.3319, 0.6667, 0.0002], ["Ga", 0.3376, 0.1637, 0.0011], ["Ga", 0.5022, 0.5007, 0.9997], ["Ga", 0.6652, 0.8289, 0.0004], ["Ga", 0.4983, 0.9972, 0.0022], ["Ga", 0.67, 0.3349, 0.0001], ["Ga", 0.8353, 0.6723, 0.0018], ["Ga", 0.8297, 0.1614, 0.9985], ["N", 0.1654, 0.6663, 0.0137], ["N", 0.333, 0.9979, 0.0138], ["N", 0.1722, 0.1684, 0.0132], ["N", 0.335, 0.5016, 0.0127], ["N", 0.499, 0.8314, 0.0135], ["N", 0.5032, 0.333, 0.0128], ["N", 0.6665, 0.6652, 0.0133], ["N", 0.8318, 0.9996, 0.0126], ["N", 0.6676, 0.1671, 0.0125], ["N", 0.8329, 0.5025, 0.0133], ["N", 0.0013, 0.8372, 0.0138], ["N", 0.9986, 0.3312, 0.0105], ["Ga", 0.1669, 0.6665, 0.0524], ["Ga", 0.3333, 0.0, 0.0527], ["Ga", 0.1676, 0.1671, 0.052], ["Ga", 0.3336, 0.5001, 0.0516], ["Ga", 0.4997, 0.8324, 0.0522], ["Ga", 0.5008, 0.3337, 0.0519], ["Ga", 0.6662, 0.6663, 0.0522], ["Ga", 0.833, 0.0001, 0.0518], ["Ga", 0.6676, 0.1673, 0.0519], ["Ga", 0.8332, 0.5003, 0.0523], ["Ga", 0.0002, 0.8341, 0.0525], ["Ga", 0.0, 0.3326, 0.0511], ["N", 0.0, 0.5, 0.0648], ["N", 0.1667, 0.8333, 0.0648], ["N", 0.0, 0.0, 0.0648], ["N", 0.1667, 0.3333, 0.0648], ["N", 0.3333, 0.6667, 0.0648], ["N", 0.3333, 0.1667, 0.0648], ["N", 0.5, 0.5, 0.0648], ["N", 0.6667, 0.8333, 0.0648], ["N", 0.5, 0.0, 0.0648], ["N", 0.6667, 0.3333, 0.0648], ["N", 0.8333, 0.6667, 0.0648], ["N", 0.8333, 0.1667, 0.0648], ["Ga", 0.0, 0.5, 0.1039], ["Ga", 0.1667, 0.8333, 0.1039], ["Ga", 0.0, 0.0, 0.1039], ["Ga", 0.1667, 0.3333, 0.1039], ["Ga", 0.3333, 0.6667, 0.1039], ["Ga", 0.3333, 0.1667, 0.1039], ["Ga", 0.5, 0.5, 0.1039], ["Ga", 0.6667, 0.8333, 0.1039], ["Ga", 0.5, 0.0, 0.1039], ["Ga", 0.6667, 0.3333, 0.1039], ["Ga", 0.8333, 0.6667, 0.1039], ["Ga", 0.8333, 0.1667, 0.1039], ["N", 0.1667, 0.6667, 0.1167], ["N", 0.3333, 1.0, 0.1167], ["N", 0.1667, 0.1667, 0.1167], ["N", 0.3333, 0.5, 0.1167], ["N", 0.5, 0.8333, 0.1167], ["N", 0.5, 0.3333, 0.1167], ["N", 0.6667, 0.6667, 0.1167], ["N", 0.8333, 1.0, 0.1167], ["N", 0.6667, 0.1667, 0.1167], ["N", 0.8333, 0.5, 0.1167], ["N", 0.0, 0.8333, 0.1167], ["N", 1.0, 0.3333, 0.1167], ["Ga", 0.1667, 0.6667, 0.1559], ["Ga", 0.3333, 1.0, 0.1559], ["Ga", 0.1667, 0.1667, 0.1559], ["Ga", 0.3333, 0.5, 0.1559], ["Ga", 0.5, 0.8333, 0.1559], ["Ga", 0.5, 0.3333, 0.1559], ["Ga", 0.6667, 0.6667, 0.1559], ["Ga", 0.8333, 1.0, 0.1559], ["Ga", 0.6667, 0.1667, 0.1559], ["Ga", 0.8333, 0.5, 0.1559], ["Ga", 0.0, 0.8333, 0.1559], ["Ga", 1.0, 0.3333, 0.1559], ["N", 0.0, 0.5, 0.1687], ["N", 0.1667, 0.8333, 0.1687], ["N", 0.0, 0.0, 0.1687], ["N", 0.1667, 0.3333, 0.1687], ["N", 0.3333, 0.6667, 0.1687], ["N", 0.3333, 0.1667, 0.1687], ["N", 0.5, 0.5, 0.1687], ["N", 0.6667, 0.8333, 0.1687], ["N", 0.5, 0.0, 0.1687], ["N", 0.6667, 0.3333, 0.1687], ["N", 0.8333, 0.6667, 0.1687], ["N", 0.8333, 0.1667, 0.1687], ["Ga", 0.0, 0.5, 0.2079], ["Ga", 0.1667, 0.8333, 0.2079], ["Ga", 0.0, 0.0, 0.2079], ["Ga", 0.1667, 0.3333, 0.2079], ["Ga", 0.3333, 0.6667, 0.2079], ["Ga", 0.3333, 0.1667, 0.2079], ["Ga", 0.5, 0.5, 0.2079], ["Ga", 0.6667, 0.8333, 0.2079], ["Ga", 0.5, 0.0, 0.2079], ["Ga", 0.6667, 0.3333, 0.2079], ["Ga", 0.8333, 0.6667, 0.2079], ["Ga", 0.8333, 0.1667, 0.2079], ["N", 0.1667, 0.6667, 0.2207], ["N", 0.3333, 1.0, 0.2207], ["N", 0.1667, 0.1667, 0.2207], ["N", 0.3333, 0.5, 0.2207], ["N", 0.5, 0.8333, 0.2207], ["N", 0.5, 0.3333, 0.2207], ["N", 0.6667, 0.6667, 0.2207], ["N", 0.8333, 1.0, 0.2207], ["N", 0.6667, 0.1667, 0.2207], ["N", 0.8333, 0.5, 0.2207], ["N", 0.0, 0.8333, 0.2207], ["N", 1.0, 0.3333, 0.2207], ["H", 0.3333, 1.0, 0.2411], ["H", 0.1667, 0.1667, 0.2411], ["H", 0.3333, 0.5, 0.2411], ["H", 0.5, 0.8333, 0.2411], ["H", 0.6667, 0.6667, 0.2411], ["H", 0.6667, 0.1667, 0.2411], ["H", 0.8333, 0.5, 0.2411], ["H", 0.0, 0.8333, 0.2411], ["H", 1.0, 0.3333, 0.2411], ["O", 0.1705, 0.3448, 0.5971], ["Ga", 0.703, 0.7964, 0.7231], ["O", 0.6444, 0.6244, 0.7383], ["Ba", 0.1466, 0.0093, 0.6324], ["O", 0.3051, 0.6654, 0.9638], ["O", 0.5637, 0.8864, 0.9163], ["Ga", 0.3246, 0.3397, 0.6106], ["Ba", 0.0369, 0.1786, 0.92], ["O", 0.891, 0.9774, 0.6422], ["Ga", 0.8493, 0.9994, 0.6079], ["Ga", 0.5457, 0.9237, 0.689], ["O", 0.8516, 0.6928, 0.9639], ["Ba", 0.7808, 0.7354, 0.8882], ["Ba", 0.7528, 0.1042, 0.8046], ["O", 0.4117, 0.2408, 0.8664], ["Ga", 0.5378, 0.3172, 0.7935], ["O", 0.5486, 0.0722, 0.8661], ["Ba", 0.7573, 0.7603, 0.7935], ["Ga", 0.7465, 0.5281, 0.7434], ["Ga", 0.412, 0.7888, 0.752], ["O", 0.4847, 0.4941, 0.5995], ["O", 0.3271, 0.0002, 0.9127], ["O", 0.0106, 0.1481, 0.6896], ["Ba", 0.4409, 0.6223, 0.9275], ["O", 0.2962, 0.6021, 0.7513], ["Ba", 0.101, 0.9153, 0.7635], ["O", 0.495, 0.9909, 0.965], ["O", 0.4596, 0.0303, 0.6956], ["O", 0.8284, 0.1509, 0.6002], ["Ga", 0.4432, 0.0819, 0.9406], ["O", 0.7091, 0.0502, 0.6728], ["Ga", 0.8509, 0.0087, 0.8537], ["O", 0.007, 0.0072, 0.9644], ["Ba", 0.6555, 0.6738, 0.6355], ["O", 0.8701, 0.2114, 0.7559], ["O", 0.4444, 0.796, 0.6624], ["O", 0.5218, 0.8887, 0.7805], ["O", 0.1939, 0.7255, 0.6997], ["O", 0.684, 0.3056, 0.8094], ["O", 0.7966, 0.5041, 0.6486], ["O", 0.9491, 0.4283, 0.8652], ["O", 0.5581, 0.8479, 0.722], ["O", 0.0238, 0.8802, 0.9152], ["O", 0.9938, 0.538, 0.9642], ["O", 0.1033, 0.8277, 0.8124], ["Ga", 0.9975, 0.7911, 0.8429], ["Ga", 0.8484, 0.0037, 0.6765], ["Ba", 0.173, 0.1513, 0.8254], ["O", 0.5968, 0.3592, 0.7568], ["Ga", 0.143, 0.837, 0.8959], ["O", 0.7939, 0.1305, 0.9602], ["Ga", 0.6373, 0.0337, 0.8925], ["O", 0.2508, 0.2874, 0.6445], ["Ba", 0.53, 0.9622, 0.6208], ["O", 0.965, 0.0386, 0.7915], ["O", 0.1823, 0.8445, 0.599], ["O", 0.9399, 0.3628, 0.9197], ["O", 0.3185, 0.3174, 0.9167], ["O", 0.9991, 0.9984, 0.5942], ["O", 0.5013, 0.4843, 0.9632], ["O", 0.4908, 0.4516, 0.803], ["Ba", 0.6853, 0.3949, 0.8566], ["Ga", 0.0135, 0.8607, 0.9508], ["O", 0.5132, 0.5437, 0.8783], ["O", 0.8026, 0.4712, 0.7131], ["Ga", 0.3921, 0.0767, 0.8787], ["O", 0.1272, 0.1746, 0.7439], ["O", 0.3296, 0.9027, 0.7453], ["O", 0.1347, 0.651, 0.6466], ["O", 0.5159, 0.4998, 0.6692], ["Ba", 0.4275, 0.5973, 0.8312], ["Ga", 0.1657, 0.6789, 0.6109], ["Ga", 0.2635, 0.6668, 0.6717], ["O", 0.1426, 0.6756, 0.9134], ["Ga", 0.9462, 0.0966, 0.7576], ["O", 0.193, 0.3209, 0.9633], ["O", 0.3735, 0.1708, 0.9632], ["O", 0.1591, 0.8345, 0.9642], ["Ga", 0.2835, 0.9121, 0.71], ["O", 0.1662, 0.4943, 0.8241], ["O", 0.8181, 0.5286, 0.9128], ["Ba", 0.0249, 0.3306, 0.6374], ["O", 0.9985, 0.6977, 0.8747], ["O", 0.8972, 0.6396, 0.7645], ["Ga", 0.3308, 0.4027, 0.6743], ["O", 0.6178, 0.1576, 0.9203], ["O", 0.6408, 0.8124, 0.9642], ["Ga", 0.3512, 0.3198, 0.9518], ["O", 0.8058, 0.0403, 0.8882], ["Ba", 0.3868, 0.4226, 0.7504], ["Ga", 0.7824, 0.2678, 0.9388], ["Ga", 0.0676, 0.3713, 0.8507], ["O", 0.2213, 0.4867, 0.6802], ["O", 0.8454, 0.9139, 0.7451], ["O", 0.9479, 0.1879, 0.8392], ["Ga", 0.1462, 0.1344, 0.7084], ["O", 0.3353, 0.7038, 0.5991], ["O", 0.6932, 0.8821, 0.8359], ["O", 0.3284, 0.1806, 0.5988], ["Ba", 0.0632, 0.4487, 0.7263], ["O", 0.9988, 0.5181, 0.5992], ["O", 0.1998, 0.3393, 0.8684], ["Ga", 0.8187, 0.4965, 0.6129], ["O", 0.8252, 0.6539, 0.5988], ["O", 0.2367, 0.9285, 0.8642], ["O", 0.3763, 0.1425, 0.7941], ["Ga", 0.1614, 0.6774, 0.9498], ["O", 0.9741, 0.9398, 0.8559], ["O", 0.8201, 0.6453, 0.8333], ["O", 0.7762, 0.8228, 0.6891], ["O", 0.6898, 0.3283, 0.5986], ["O", 0.3205, 0.2849, 0.7018], ["O", 0.7129, 0.3545, 0.9628], ["Ba", 0.6045, 0.1352, 0.7447], ["Ga", 0.6307, 0.9556, 0.9496], ["Ba", 0.3705, 0.9403, 0.8175], ["O", 0.1498, 0.9656, 0.7051], ["Ba", 0.9411, 0.6871, 0.684], ["O", 0.6704, 0.8586, 0.5981], ["Ga", 0.832, 0.533, 0.9487], ["Ba", 0.5948, 0.3299, 0.6786], ["Ga", 0.9728, 0.5226, 0.8967], ["Ga", 0.3669, 0.365, 0.8819], ["Ba", 0.964, 0.5391, 0.8052]]}, "structure_after_r2scan": {"lattice_angstrom": [[9.567, 5.524, 0.0], [-9.567, 5.524, 0.0], [0.0, 0.0, 49.98]], "sites_fractional": [["Ga", 0.9958, 0.4986, 0.561], ["Ga", 0.1647, 0.8326, 0.5627], ["Ga", 0.0043, 0.0019, 0.5586], ["Ga", 0.1649, 0.3344, 0.561], ["Ga", 0.3315, 0.665, 0.5626], ["Ga", 0.3332, 0.1697, 0.5622], ["Ga", 0.4993, 0.4997, 0.5628], ["Ga", 0.6674, 0.8328, 0.5609], ["Ga", 0.4986, 0.0002, 0.5523], ["Ga", 0.666, 0.3337, 0.5627], ["Ga", 0.8332, 0.6664, 0.5626], ["Ga", 0.833, 0.1652, 0.5634], ["N", 0.1654, 0.6662, 0.5489], ["N", 0.3305, 0.0006, 0.5487], ["N", 0.1698, 0.1704, 0.5474], ["N", 0.3342, 0.5027, 0.5486], ["N", 0.499, 0.8317, 0.5483], ["N", 0.501, 0.3337, 0.5489], ["N", 0.6657, 0.6661, 0.5491], ["N", 0.8326, 0.0007, 0.548], ["N", 0.6682, 0.1668, 0.5486], ["N", 0.8314, 0.4995, 0.5482], ["N", 0.0005, 0.8309, 0.5483], ["N", 0.9956, 0.3317, 0.549], ["Ga", 0.1663, 0.6664, 0.51], ["Ga", 0.3297, 0.0002, 0.5088], ["Ga", 0.1675, 0.1679, 0.5091], ["Ga", 0.3338, 0.5003, 0.5099], ["Ga", 0.4998, 0.8301, 0.5087], ["Ga", 0.5004, 0.3339, 0.5101], ["Ga", 0.6666, 0.6657, 0.51], ["Ga", 0.8332, 0.0006, 0.5095], ["Ga", 0.6703, 0.1701, 0.509], ["Ga", 0.8333, 0.5005, 0.5098], ["Ga", 0.9994, 0.8318, 0.5096], ["Ga", 0.9996, 0.3332, 0.5099], ["N", 0.0, 0.5, 0.4966], ["N", 0.1667, 0.8333, 0.4966], ["N", 0.0, 0.0, 0.4966], ["N", 0.1667, 0.3333, 0.4966], ["N", 0.3333, 0.6667, 0.4966], ["N", 0.3333, 0.1667, 0.4966], ["N", 0.5, 0.5, 0.4966], ["N", 0.6667, 0.8333, 0.4966], ["N", 0.5, 0.0, 0.4966], ["N", 0.6667, 0.3333, 0.4966], ["N", 0.8333, 0.6667, 0.4966], ["N", 0.8333, 0.1667, 0.4966], ["Ga", 0.0, 0.5, 0.4574], ["Ga", 0.1667, 0.8333, 0.4574], ["Ga", 0.0, 0.0, 0.4574], ["Ga", 0.1667, 0.3333, 0.4574], ["Ga", 0.3333, 0.6667, 0.4574], ["Ga", 0.3333, 0.1667, 0.4574], ["Ga", 0.5, 0.5, 0.4574], ["Ga", 0.6667, 0.8333, 0.4574], ["Ga", 0.5, 0.0, 0.4574], ["Ga", 0.6667, 0.3333, 0.4574], ["Ga", 0.8333, 0.6667, 0.4574], ["Ga", 0.8333, 0.1667, 0.4574], ["N", 0.1667, 0.6667, 0.4446], ["N", 0.3333, 1.0, 0.4446], ["N", 0.1667, 0.1667, 0.4446], ["N", 0.3333, 0.5, 0.4446], ["N", 0.5, 0.8333, 0.4446], ["N", 0.5, 0.3333, 0.4446], ["N", 0.6667, 0.6667, 0.4446], ["N", 0.8333, 1.0, 0.4446], ["N", 0.6667, 0.1667, 0.4446], ["N", 0.8333, 0.5, 0.4446], ["N", 0.0, 0.8333, 0.4446], ["N", 1.0, 0.3333, 0.4446], ["Ga", 0.1667, 0.6667, 0.4055], ["Ga", 0.3333, 1.0, 0.4055], ["Ga", 0.1667, 0.1667, 0.4055], ["Ga", 0.3333, 0.5, 0.4055], ["Ga", 0.5, 0.8333, 0.4055], ["Ga", 0.5, 0.3333, 0.4055], ["Ga", 0.6667, 0.6667, 0.4055], ["Ga", 0.8333, 1.0, 0.4055], ["Ga", 0.6667, 0.1667, 0.4055], ["Ga", 0.8333, 0.5, 0.4055], ["Ga", 0.0, 0.8333, 0.4055], ["Ga", 1.0, 0.3333, 0.4055], ["N", 0.0, 0.5, 0.3927], ["N", 0.1667, 0.8333, 0.3927], ["N", 0.0, 0.0, 0.3927], ["N", 0.1667, 0.3333, 0.3927], ["N", 0.3333, 0.6667, 0.3927], ["N", 0.3333, 0.1667, 0.3927], ["N", 0.5, 0.5, 0.3927], ["N", 0.6667, 0.8333, 0.3927], ["N", 0.5, 0.0, 0.3927], ["N", 0.6667, 0.3333, 0.3927], ["N", 0.8333, 0.6667, 0.3927], ["N", 0.8333, 0.1667, 0.3927], ["Ga", 0.0, 0.5, 0.3535], ["Ga", 0.1667, 0.8333, 0.3535], ["Ga", 0.0, 0.0, 0.3535], ["Ga", 0.1667, 0.3333, 0.3535], ["Ga", 0.3333, 0.6667, 0.3535], ["Ga", 0.3333, 0.1667, 0.3535], ["Ga", 0.5, 0.5, 0.3535], ["Ga", 0.6667, 0.8333, 0.3535], ["Ga", 0.5, 0.0, 0.3535], ["Ga", 0.6667, 0.3333, 0.3535], ["Ga", 0.8333, 0.6667, 0.3535], ["Ga", 0.8333, 0.1667, 0.3535], ["N", 0.1667, 0.6667, 0.3407], ["N", 0.3333, 1.0, 0.3407], ["N", 0.1667, 0.1667, 0.3407], ["N", 0.3333, 0.5, 0.3407], ["N", 0.5, 0.8333, 0.3407], ["N", 0.5, 0.3333, 0.3407], ["N", 0.6667, 0.6667, 0.3407], ["N", 0.8333, 1.0, 0.3407], ["N", 0.6667, 0.1667, 0.3407], ["N", 0.8333, 0.5, 0.3407], ["N", 0.0, 0.8333, 0.3407], ["N", 1.0, 0.3333, 0.3407], ["H", 0.3333, 1.0, 0.3203], ["H", 0.1667, 0.1667, 0.3203], ["H", 0.3333, 0.5, 0.3203], ["H", 0.5, 0.8333, 0.3203], ["H", 0.6667, 0.6667, 0.3203], ["H", 0.6667, 0.1667, 0.3203], ["H", 0.8333, 0.5, 0.3203], ["H", 0.0, 0.8333, 0.3203], ["H", 1.0, 0.3333, 0.3203], ["Ga", 0.9992, 0.5027, 0.0006], ["Ga", 0.1661, 0.8336, 0.0017], ["Ga", 0.0027, 0.0057, 0.0004], ["Ga", 0.1715, 0.3339, 0.9988], ["Ga", 0.3324, 0.6667, 0.0], ["Ga", 0.3379, 0.1641, 0.0007], ["Ga", 0.5026, 0.5011, 0.9995], ["Ga", 0.6656, 0.8295, 0.0002], ["Ga", 0.4984, 0.9973, 0.0018], ["Ga", 0.6701, 0.3347, 0.9999], ["Ga", 0.8353, 0.6723, 0.0014], ["Ga", 0.8299, 0.1616, 0.9983], ["N", 0.166, 0.6668, 0.0136], ["N", 0.3334, 0.9983, 0.0136], ["N", 0.1725, 0.1682, 0.0131], ["N", 0.3355, 0.5018, 0.0127], ["N", 0.4993, 0.8318, 0.0134], ["N", 0.5035, 0.3333, 0.0127], ["N", 0.6671, 0.6658, 0.0132], ["N", 0.8326, 0.0002, 0.0126], ["N", 0.6676, 0.1671, 0.0124], ["N", 0.833, 0.5026, 0.0132], ["N", 0.0015, 0.8372, 0.0136], ["N", 0.9989, 0.3316, 0.0105], ["Ga", 0.167, 0.6667, 0.0523], ["Ga", 0.3333, 0.0001, 0.0525], ["Ga", 0.1676, 0.1671, 0.0518], ["Ga", 0.3336, 0.5003, 0.0515], ["Ga", 0.4997, 0.8325, 0.0521], ["Ga", 0.5007, 0.3338, 0.0517], ["Ga", 0.6663, 0.6664, 0.0521], ["Ga", 0.8331, 0.0002, 0.0516], ["Ga", 0.6674, 0.1672, 0.0517], ["Ga", 0.8331, 0.5004, 0.0521], ["Ga", 0.0001, 0.8341, 0.0523], ["Ga", 0.9999, 0.3326, 0.051], ["N", 0.0, 0.5, 0.0648], ["N", 0.1667, 0.8333, 0.0648], ["N", 0.0, 0.0, 0.0648], ["N", 0.1667, 0.3333, 0.0648], ["N", 0.3333, 0.6667, 0.0648], ["N", 0.3333, 0.1667, 0.0648], ["N", 0.5, 0.5, 0.0648], ["N", 0.6667, 0.8333, 0.0648], ["N", 0.5, 0.0, 0.0648], ["N", 0.6667, 0.3333, 0.0648], ["N", 0.8333, 0.6667, 0.0648], ["N", 0.8333, 0.1667, 0.0648], ["Ga", 0.0, 0.5, 0.1039], ["Ga", 0.1667, 0.8333, 0.1039], ["Ga", 0.0, 0.0, 0.1039], ["Ga", 0.1667, 0.3333, 0.1039], ["Ga", 0.3333, 0.6667, 0.1039], ["Ga", 0.3333, 0.1667, 0.1039], ["Ga", 0.5, 0.5, 0.1039], ["Ga", 0.6667, 0.8333, 0.1039], ["Ga", 0.5, 0.0, 0.1039], ["Ga", 0.6667, 0.3333, 0.1039], ["Ga", 0.8333, 0.6667, 0.1039], ["Ga", 0.8333, 0.1667, 0.1039], ["N", 0.1667, 0.6667, 0.1167], ["N", 0.3333, 1.0, 0.1167], ["N", 0.1667, 0.1667, 0.1167], ["N", 0.3333, 0.5, 0.1167], ["N", 0.5, 0.8333, 0.1167], ["N", 0.5, 0.3333, 0.1167], ["N", 0.6667, 0.6667, 0.1167], ["N", 0.8333, 1.0, 0.1167], ["N", 0.6667, 0.1667, 0.1167], ["N", 0.8333, 0.5, 0.1167], ["N", 0.0, 0.8333, 0.1167], ["N", 1.0, 0.3333, 0.1167], ["Ga", 0.1667, 0.6667, 0.1559], ["Ga", 0.3333, 1.0, 0.1559], ["Ga", 0.1667, 0.1667, 0.1559], ["Ga", 0.3333, 0.5, 0.1559], ["Ga", 0.5, 0.8333, 0.1559], ["Ga", 0.5, 0.3333, 0.1559], ["Ga", 0.6667, 0.6667, 0.1559], ["Ga", 0.8333, 1.0, 0.1559], ["Ga", 0.6667, 0.1667, 0.1559], ["Ga", 0.8333, 0.5, 0.1559], ["Ga", 0.0, 0.8333, 0.1559], ["Ga", 1.0, 0.3333, 0.1559], ["N", 0.0, 0.5, 0.1687], ["N", 0.1667, 0.8333, 0.1687], ["N", 0.0, 0.0, 0.1687], ["N", 0.1667, 0.3333, 0.1687], ["N", 0.3333, 0.6667, 0.1687], ["N", 0.3333, 0.1667, 0.1687], ["N", 0.5, 0.5, 0.1687], ["N", 0.6667, 0.8333, 0.1687], ["N", 0.5, 0.0, 0.1687], ["N", 0.6667, 0.3333, 0.1687], ["N", 0.8333, 0.6667, 0.1687], ["N", 0.8333, 0.1667, 0.1687], ["Ga", 0.0, 0.5, 0.2079], ["Ga", 0.1667, 0.8333, 0.2079], ["Ga", 0.0, 0.0, 0.2079], ["Ga", 0.1667, 0.3333, 0.2079], ["Ga", 0.3333, 0.6667, 0.2079], ["Ga", 0.3333, 0.1667, 0.2079], ["Ga", 0.5, 0.5, 0.2079], ["Ga", 0.6667, 0.8333, 0.2079], ["Ga", 0.5, 0.0, 0.2079], ["Ga", 0.6667, 0.3333, 0.2079], ["Ga", 0.8333, 0.6667, 0.2079], ["Ga", 0.8333, 0.1667, 0.2079], ["N", 0.1667, 0.6667, 0.2207], ["N", 0.3333, 1.0, 0.2207], ["N", 0.1667, 0.1667, 0.2207], ["N", 0.3333, 0.5, 0.2207], ["N", 0.5, 0.8333, 0.2207], ["N", 0.5, 0.3333, 0.2207], ["N", 0.6667, 0.6667, 0.2207], ["N", 0.8333, 1.0, 0.2207], ["N", 0.6667, 0.1667, 0.2207], ["N", 0.8333, 0.5, 0.2207], ["N", 0.0, 0.8333, 0.2207], ["N", 1.0, 0.3333, 0.2207], ["H", 0.3333, 1.0, 0.2411], ["H", 0.1667, 0.1667, 0.2411], ["H", 0.3333, 0.5, 0.2411], ["H", 0.5, 0.8333, 0.2411], ["H", 0.6667, 0.6667, 0.2411], ["H", 0.6667, 0.1667, 0.2411], ["H", 0.8333, 0.5, 0.2411], ["H", 0.0, 0.8333, 0.2411], ["H", 1.0, 0.3333, 0.2411], ["O", 0.1712, 0.3415, 0.5971], ["Ga", 0.6985, 0.7803, 0.7235], ["O", 0.6402, 0.6088, 0.7387], ["Ba", 0.144, 0.0028, 0.6332], ["O", 0.3053, 0.664, 0.9637], ["O", 0.5659, 0.8852, 0.9159], ["Ga", 0.3237, 0.333, 0.6107], ["Ba", 0.0379, 0.1764, 0.9197], ["O", 0.8811, 0.9508, 0.6419], ["Ga", 0.8467, 0.9896, 0.6084], ["Ga", 0.5422, 0.9071, 0.6894], ["O", 0.8513, 0.6917, 0.9637], ["Ba", 0.7784, 0.7329, 0.8876], ["Ba", 0.7492, 0.0985, 0.8053], ["O", 0.4116, 0.2372, 0.8663], ["Ga", 0.5357, 0.3059, 0.7941], ["O", 0.549, 0.0675, 0.8657], ["Ba", 0.7516, 0.7529, 0.7937], ["Ga", 0.7439, 0.5147, 0.7442], ["Ga", 0.4086, 0.7715, 0.7523], ["O", 0.4832, 0.4876, 0.5993], ["O", 0.3278, 0.0001, 0.9126], ["O", 0.0106, 0.1282, 0.6875], ["Ba", 0.4406, 0.6219, 0.9271], ["O", 0.291, 0.5855, 0.7513], ["Ba", 0.0962, 0.9005, 0.7635], ["O", 0.4946, 0.9894, 0.9646], ["O", 0.4561, 0.0143, 0.6955], ["O", 0.8271, 0.1423, 0.6005], ["Ga", 0.4447, 0.0824, 0.9403], ["O", 0.7047, 0.0298, 0.6723], ["Ga", 0.8552, 0.0076, 0.8536], ["O", 0.0069, 0.0058, 0.9641], ["Ba", 0.6515, 0.6611, 0.6362], ["O", 0.8623, 0.1951, 0.7561], ["O", 0.4395, 0.7787, 0.6629], ["O", 0.5194, 0.8707, 0.7809], ["O", 0.1892, 0.7105, 0.6996], ["O", 0.6856, 0.3035, 0.8103], ["O", 0.7953, 0.4965, 0.6488], ["O", 0.9506, 0.4244, 0.8653], ["O", 0.5532, 0.8307, 0.7222], ["O", 0.0235, 0.8776, 0.915], ["O", 0.9942, 0.5386, 0.9641], ["O", 0.1001, 0.817, 0.8126], ["Ga", 0.9947, 0.7855, 0.8428], ["Ga", 0.844, 0.9834, 0.6763], ["Ba", 0.1752, 0.1451, 0.8246], ["O", 0.5949, 0.3455, 0.7572], ["Ga", 0.1426, 0.8347, 0.8955], ["O", 0.7944, 0.131, 0.9602], ["Ga", 0.6404, 0.0325, 0.8921], ["O", 0.2486, 0.278, 0.6443], ["Ba", 0.525, 0.9423, 0.6218], ["O", 0.9615, 0.0252, 0.7916], ["O", 0.1804, 0.8365, 0.5997], ["O", 0.9422, 0.3623, 0.9198], ["O", 0.3195, 0.3192, 0.9167], ["O", 0.0021, 0.0003, 0.5945], ["O", 0.5023, 0.4853, 0.9631], ["O", 0.4808, 0.4351, 0.803], ["Ba", 0.6848, 0.3915, 0.8572], ["Ga", 0.0135, 0.8595, 0.9505], ["O", 0.5121, 0.5416, 0.8783], ["O", 0.8045, 0.4609, 0.714], ["Ga", 0.3931, 0.0731, 0.8784], ["O", 0.1207, 0.1626, 0.7434], ["O", 0.3263, 0.8856, 0.7456], ["O", 0.1332, 0.6288, 0.6464], ["O", 0.5112, 0.4865, 0.6697], ["Ba", 0.4238, 0.5884, 0.8311], ["Ga", 0.1644, 0.6699, 0.6112], ["Ga", 0.2594, 0.6481, 0.6726], ["O", 0.1438, 0.6744, 0.9133], ["Ga", 0.9407, 0.0824, 0.7579], ["O", 0.194, 0.3201, 0.9633], ["O", 0.3747, 0.1708, 0.963], ["O", 0.1594, 0.8342, 0.9641], ["Ga", 0.2805, 0.8964, 0.7103], ["O", 0.1651, 0.491, 0.8239], ["O", 0.8172, 0.5251, 0.9126], ["Ba", 0.0254, 0.3249, 0.6377], ["O", 0.998, 0.6936, 0.8746], ["O", 0.8942, 0.6296, 0.765], ["Ga", 0.3263, 0.3866, 0.675], ["O", 0.6197, 0.1564, 0.9201], ["O", 0.642, 0.8139, 0.9641], ["Ga", 0.3526, 0.3202, 0.9516], ["O", 0.8099, 0.0415, 0.8881], ["Ba", 0.3824, 0.4074, 0.7505], ["Ga", 0.784, 0.2679, 0.9387], ["Ga", 0.0686, 0.3673, 0.8505], ["O", 0.2149, 0.4679, 0.6813], ["O", 0.843, 0.9007, 0.7447], ["O", 0.9509, 0.1849, 0.8385], ["Ga", 0.1421, 0.1184, 0.7085], ["O", 0.334, 0.6972, 0.5988], ["O", 0.6954, 0.8807, 0.8365], ["O", 0.3264, 0.1738, 0.5987], ["Ba", 0.0534, 0.4331, 0.7277], ["O", 0.997, 0.5128, 0.5987], ["O", 0.2019, 0.3359, 0.8677], ["Ga", 0.8182, 0.4909, 0.6131], ["O", 0.8244, 0.6482, 0.5988], ["O", 0.2385, 0.924, 0.864], ["O", 0.3789, 0.1277, 0.7939], ["Ga", 0.1624, 0.6772, 0.9497], ["O", 0.9769, 0.9371, 0.8559], ["O", 0.8153, 0.6419, 0.834], ["O", 0.7706, 0.8036, 0.6893], ["O", 0.6891, 0.3251, 0.5983], ["O", 0.3184, 0.2659, 0.7016], ["O", 0.7126, 0.3536, 0.9626], ["Ba", 0.5937, 0.116, 0.7458], ["Ga", 0.6315, 0.956, 0.9492], ["Ba", 0.3649, 0.9218, 0.8175], ["O", 0.1465, 0.9497, 0.7057], ["Ba", 0.9394, 0.6767, 0.6847], ["O", 0.6689, 0.8493, 0.5979], ["Ga", 0.832, 0.5316, 0.9485], ["Ba", 0.5943, 0.323, 0.6805], ["Ga", 0.9734, 0.5209, 0.8966], ["Ga", 0.3677, 0.3622, 0.8818], ["Ba", 0.9585, 0.5305, 0.8059]]}, "definitions": "The barrier for holes is the channel's valence edge less the insulator's, and that for electrons is the insulator's conduction edge less the channel's. By our own rule, the glass's valence edge passes over one filled level for every 20 anions, which in oxides usually puts it 0.2 to 0.7 eV under the highest, and with nitrogen can put it further. Its conduction edge passes over up to as many empty levels that are spread over fewer than ten atoms.", "run_times": ["r²SCAN and HSE06 on the channel's crystal (4 atoms): 11 s on 16 vCPUs (Intel Xeon).", "melt, quench and vibrations of the glass with PET-MAD, 6 runs (108 atoms): 1,372 to 1,955 s each on 4 vCPUs (AMD EPYC).", "r²SCAN relaxation of the glass in the DFT code, 6 runs (108 atoms): 368 to 705 s each on 16 vCPUs (Intel Xeon).", "levels of the glass in the DFT code, once with HSE06 and twice with dielectric-dependent PBE0, 6 runs (108 atoms): 578 to 1,204 s each on 16 vCPUs (Intel Xeon).", "melt and quench of the insulator on the channel with PET-MAD, 10 runs (292 atoms): 1,110 to 1,797 s each on 16 vCPUs (AMD EPYC, Intel Xeon).", "r²SCAN relaxation of the stack in the DFT code, 10 runs (382 atoms): 435 to 1,446 s each on 16 vCPUs (Intel Xeon)."]}